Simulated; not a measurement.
{"material": "Cd(0001) on TiO₂-ended BaTiO₃(001) (cubic perovskite structure)", "family": "metal films on oxides and halides", "design": {"metal": "Cd(0001)", "substrate": "BaTiO3(001):TiO2"}, "interface": "Cd(0001) on TiO₂-ended BaTiO₃(001) (cubic perovskite structure)", "metal_structure": "hcp", "model": "A clean film on a clean face, at 0 K. It is strained to a common cell with at least six of its atoms to a layer, and never to a smaller one or a multiple of that, even where the two lattices match, so it usually meets the face at many different sites. The work of adhesion is the work to part them, or twice the metal's surface energy if that is less. The contact angle follows from it by the Young–Dupré equation.", "method": "r²SCAN+rVV10 with PAW at 450 eV, in the DFT code. The learned potential PET-MAD searched for the face's reconstruction and the film's placing, and DFT relaxed the lowest that it found, with the ceramic's lower half held and the film's outer layers rigid. There is no dipole correction. Each material's crystal and surface energy, and an insulator's band edges, were calculated once beforehand, and aren't among this design's timed runs.", "check_against_measurements": {"summary": "The work of adhesion was compared with published wetting, mostly read at second hand (Harding 1970, Ogino 1973, Li 1992, Gladkikh 2015, and others). Nearly all is of liquid drops, whose works were divided by 0.78, the median ratio of the liquids' measured tensions to the calculated surface energies. On 46 pairs, changes were 0.73 J/m² off, against 0.84 for predicting none, but changes of substrate alone were no better than predicting none, and Fe, Co and Ni on silica came out about 1 J/m² too low. So the least change is supported only for a change of metal. A single contact angle, fitted to all pairs, does better, at 0.60. Pairs that reacted in the laboratory were left out, though some are allowed here, such as Ti on MgO. The angle was not scored, and the height and the barrier are unchecked. Three pairs that were found later, on Y₂O₃ and BaTiO₃, were missed by 0.4 to 0.6 J/m², and leave those figures nearly as they are. Only 16 of the listed crystals were compared, so the rest are unchecked, as are films of Sb, Bi and compounds.", "properties": {"work of adhesion": {"bar": "missed, with an error in a change of 0.73 J/m² where at most 0.45 was allowed, and 73% of signs right where 80% were needed", "least_change_taken_as_resolved": "0.8 J/m²"}}, "failed": {"a work of adhesion's change between two substrates": "an error in a change of 0.68 J/m², against a bar of 0.45 and 0.60 for predicting no change"}}, "warnings": ["A barrier below about 1 eV may be no barrier at all, since r²SCAN's Fermi level stops near its own conduction edge, which lies up to 0.8 eV below HSE06's.", "There is no Hubbard U, and no spin unless the metal is a magnet, so electrons that pass to the oxide's cations are poorly described."], "work_of_adhesion_J_per_m2": 0.72, "work_to_part_J_per_m2": 0.72, "work_to_part_before_sides_relax_J_per_m2": 0.95, "work_to_part_by_PET_MAD_J_per_m2": 0.41, "given_back_as_sides_relax_J_per_m2": {"film": 0.1, "ceramic": 0.12}, "contact_angle_degrees": 55, "metal_surface_energy_J_per_m2": 0.46, "ceramic_surface_energy_mean_of_both_faces_J_per_m2": 1.28, "first_layer_above_highest_ceramic_atom_angstrom": 2.58, "first_layer_to_nearest_ceramic_atom": {"Cd–Ba": {"least_angstrom": 3.87, "mean_angstrom": 4.91, "film_atoms": 12, "film_atoms_near_the_least": 1, "near_means_within_angstrom": 0.35}, "Cd–O": {"least_angstrom": 2.47, "mean_angstrom": 2.88, "film_atoms": 12, "film_atoms_near_the_least": 6, "near_means_within_angstrom": 0.35}, "Cd–Ti": {"least_angstrom": 3.13, "mean_angstrom": 3.29, "film_atoms": 12, "film_atoms_near_the_least": 11, "near_means_within_angstrom": 0.35}}, "in_the_top_angstrom_of_a_cell_of_the_bare_face": "2 O and 1 Ti", "area_angstrom2": 95.2, "film_principal_strains": [0.0547, -0.0151], "angle_as_laid_between_film_shortest_in_plane_bond_and_face_shortest_repeat_degrees": 0.0, "k_mesh": [3, 3, 1], "electron_barrier_with_HSE06_edges_eV": 0.0, "ceramic_HSE06_gap_on_its_mesh_eV": 3.25, "barrier_range_over_the_middle_atoms_eV": 0.44, "barrier_definition": "The bulk's HSE06 conduction edge, lined up on the electrostatic potential at the slab's middle atoms, less the slab's r²SCAN+rVV10 Fermi level. The range is the span of those atoms' line-ups. That span is between single sites of a thin, relaxed slab, and isn't the mean's error. In 173 test designs the innermost atoms alone moved the mean by at most about 0.25 eV.", "bulk_HSE06_and_r2SCAN_edges_seconds_on_16_CPUs": 14, "structure_relaxed_by_PET_MAD": {"cell_angstrom": [[3.982, 7.965, 0.0], [-7.965, 7.965, 0.0], [0.0, 0.0, 32.311]], "elements": ["Ba", "Ba", "Ba", "Ba", "Ba", "Ba", "O", "O", "O", "O", "O", "O", "Ti", "Ti", "Ti", "Ti", "Ti", "Ti", "O", "O", "O", "O", "O", "O", "O", "O", "O", "O", "O", "O", "Ba", "Ba", "Ba", "Ba", "Ba", "Ba", "O", "O", "O", "O", "O", "O", "Ti", "Ti", "Ti", "Ti", "Ti", "Ti", "O", "O", "O", "O", "O", "O", "O", "O", "O", "O", "O", "O", "Ba", "Ba", "Ba", "Ba", "Ba", "Ba", "O", "O", "O", "O", "O", "O", "Ti", "Ti", "Ti", "Ti", "Ti", "Ti", "O", "O", "O", "O", "O", "O", "O", "O", "O", "O", "O", "O", "Cd", "Cd", "Cd", "Cd", "Cd", "Cd", "Cd", "Cd", "Cd", "Cd", "Cd", "Cd", "Cd", "Cd", "Cd", "Cd", "Cd", "Cd", "Cd", "Cd", "Cd", "Cd", "Cd", "Cd", "Cd", "Cd", "Cd", "Cd", "Cd", "Cd", "Cd", "Cd", "Cd", "Cd", "Cd", "Cd", "Cd", "Cd", "Cd", "Cd", "Cd", "Cd", "Cd", "Cd", "Cd", "Cd", "Cd", "Cd"], "positions_angstrom": [[-3.976, 3.989, 5.522], [-3.976, 7.972, 5.522], [-3.976, 11.954, 5.522], [-7.959, 7.972, 5.522], [0.006, 3.989, 5.522], [0.006, 7.972, 5.522], [-1.995, 5.97, 5.5], [-1.995, 9.952, 5.5], [-1.995, 13.934, 5.5], [-5.978, 9.952, 5.5], [1.987, 5.97, 5.5], [1.987, 9.952, 5.5], [-1.978, 5.988, 7.386], [-1.978, 9.97, 7.386], [-5.96, 5.988, 7.386], [-5.96, 9.97, 7.386], [2.004, 5.988, 7.386], [-1.978, 2.006, 7.386], [-3.99, 5.969, 7.413], [-3.99, 9.952, 7.413], [-3.99, 13.934, 7.413], [-0.008, 1.987, 7.413], [-0.008, 5.969, 7.413], [-0.008, 9.952, 7.413], [-1.995, 3.974, 7.413], [-1.995, 7.957, 7.413], [-1.995, 11.939, 7.413], [-5.978, 7.957, 7.413], [1.987, 3.974, 7.413], [1.987, 7.957, 7.413], [-3.982, 3.982, 9.457], [-3.982, 7.965, 9.457], [-3.982, 11.947, 9.457], [0.0, 0.0, 9.457], [0.0, 3.982, 9.457], [0.0, 7.965, 9.457], [-1.991, 5.974, 9.457], [-1.991, 9.956, 9.457], [-5.974, 5.974, 9.457], [-5.974, 9.956, 9.457], [1.991, 5.974, 9.457], [-1.991, 1.991, 9.457], [-1.942, 5.912, 11.376], [-1.937, 9.896, 11.381], [-5.921, 5.911, 11.379], [-5.921, 9.9, 11.383], [2.049, 5.918, 11.371], [-1.943, 1.934, 11.374], [-4.033, 5.998, 11.462], [-4.032, 9.987, 11.467], [-4.033, 13.972, 11.465], [-0.054, 2.021, 11.464], [-0.051, 6.001, 11.47], [-0.046, 9.984, 11.464], [-2.019, 4.033, 11.463], [-2.017, 8.015, 11.463], [-2.02, 12.001, 11.464], [-6.0, 8.022, 11.467], [1.966, 4.042, 11.463], [1.963, 8.017, 11.469], [-3.974, 3.964, 13.513], [-3.981, 7.946, 13.486], [-3.97, 11.934, 13.501], [-7.944, 7.97, 13.499], [0.008, 3.973, 13.49], [0.008, 7.94, 13.49], [-2.033, 5.987, 13.508], [-2.001, 9.988, 13.491], [-6.002, 5.991, 13.502], [-6.013, 10.014, 13.501], [1.985, 5.989, 13.527], [-2.019, 2.026, 13.516], [-1.941, 5.923, 15.36], [-1.949, 9.851, 15.347], [-5.92, 5.896, 15.358], [-5.874, 9.876, 15.36], [2.075, 5.955, 15.368], [-1.971, 1.906, 15.365], [-4.092, 6.078, 15.561], [-4.043, 10.012, 15.47], [-4.048, 14.016, 15.558], [-0.12, 2.138, 15.59], [-0.1, 5.998, 15.527], [-0.077, 9.965, 15.547], [-2.078, 4.088, 15.565], [-2.049, 8.042, 15.467], [-2.031, 12.033, 15.541], [-6.044, 8.088, 15.479], [1.901, 4.097, 15.597], [1.951, 8.039, 15.486], [-5.465, 22.509, 18.708], [-3.858, 19.852, 17.268], [-2.168, 16.885, 18.646], [-8.378, 22.39, 18.142], [-6.661, 19.788, 18.372], [-5.096, 17.097, 18.583], [-3.656, 14.36, 18.138], [-9.864, 19.809, 18.137], [-8.079, 17.158, 18.104], [-6.557, 14.347, 18.765], [-1.036, 19.626, 18.506], [-7.149, 25.089, 18.48], [-7.092, 23.223, 21.29], [-5.382, 20.546, 21.252], [-3.765, 17.914, 21.24], [-2.088, 15.176, 21.272], [-8.39, 20.565, 21.032], [-6.765, 17.936, 21.218], [-5.056, 15.229, 21.331], [-3.405, 12.562, 21.137], [-9.716, 17.928, 21.242], [-4.082, 23.255, 21.33], [-2.417, 20.513, 21.312], [-0.763, 17.877, 21.312], [-5.458, 22.32, 24.026], [-3.799, 19.665, 24.026], [-2.139, 17.01, 24.026], [-8.445, 22.32, 24.026], [-6.785, 19.665, 24.026], [-5.126, 17.01, 24.026], [-3.467, 14.355, 24.026], [-9.772, 19.665, 24.026], [-8.113, 17.01, 24.026], [-6.454, 14.355, 24.026], [-0.812, 19.665, 24.026], [-7.117, 24.974, 24.026], [-7.007, 23.204, 26.811], [-5.347, 20.55, 26.811], [-3.688, 17.895, 26.811], [-2.029, 15.24, 26.811], [-8.334, 20.55, 26.811], [-6.675, 17.895, 26.811], [-5.016, 15.24, 26.811], [-3.356, 12.585, 26.811], [-9.662, 17.895, 26.811], [-4.02, 23.204, 26.811], [-2.36, 20.55, 26.811], [-0.701, 17.895, 26.811]]}, "structure_relaxed_by_DFT": {"cell_angstrom": [[3.982, 7.965, 0.0], [-7.965, 7.965, 0.0], [0.0, 0.0, 32.311]], "elements": ["Ba", "Ba", "Ba", "Ba", "Ba", "Ba", "O", "O", "O", "O", "O", "O", "Ti", "Ti", "Ti", "Ti", "Ti", "Ti", "O", "O", "O", "O", "O", "O", "O", "O", "O", "O", "O", "O", "Ba", "Ba", "Ba", "Ba", "Ba", "Ba", "O", "O", "O", "O", "O", "O", "Ti", "Ti", "Ti", "Ti", "Ti", "Ti", "O", "O", "O", "O", "O", "O", "O", "O", "O", "O", "O", "O", "Ba", "Ba", "Ba", "Ba", "Ba", "Ba", "O", "O", "O", "O", "O", "O", "Ti", "Ti", "Ti", "Ti", "Ti", "Ti", "O", "O", "O", "O", "O", "O", "O", "O", "O", "O", "O", "O", "Cd", "Cd", "Cd", "Cd", "Cd", "Cd", "Cd", "Cd", "Cd", "Cd", "Cd", "Cd", "Cd", "Cd", "Cd", "Cd", "Cd", "Cd", "Cd", "Cd", "Cd", "Cd", "Cd", "Cd", "Cd", "Cd", "Cd", "Cd", "Cd", "Cd", "Cd", "Cd", "Cd", "Cd", "Cd", "Cd", "Cd", "Cd", "Cd", "Cd", "Cd", "Cd", "Cd", "Cd", "Cd", "Cd", "Cd", "Cd"], "positions_angstrom": [[-3.976, 3.989, 5.522], [-3.976, 7.972, 5.522], [-3.976, 11.954, 5.522], [-7.959, 7.972, 5.522], [0.006, 3.989, 5.522], [0.006, 7.972, 5.522], [-1.995, 5.97, 5.5], [-1.995, 9.952, 5.5], [-1.995, 13.934, 5.5], [-5.978, 9.952, 5.5], [1.987, 5.97, 5.5], [1.987, 9.952, 5.5], [-1.978, 5.988, 7.386], [-1.978, 9.97, 7.386], [-5.96, 5.988, 7.386], [-5.96, 9.97, 7.386], [2.004, 5.988, 7.386], [-1.978, 2.006, 7.386], [-3.99, 5.969, 7.413], [-3.99, 9.952, 7.413], [-3.99, 13.934, 7.413], [-0.008, 1.987, 7.413], [-0.008, 5.969, 7.413], [-0.008, 9.952, 7.413], [-1.995, 3.974, 7.413], [-1.995, 7.957, 7.413], [-1.995, 11.939, 7.413], [-5.978, 7.957, 7.413], [1.987, 3.974, 7.413], [1.987, 7.957, 7.413], [-3.982, 3.982, 9.457], [-3.982, 7.965, 9.457], [-3.982, 11.947, 9.457], [0.0, 0.0, 9.457], [0.0, 3.982, 9.457], [0.0, 7.965, 9.457], [-1.991, 5.974, 9.457], [-1.991, 9.956, 9.457], [-5.974, 5.974, 9.457], [-5.974, 9.956, 9.457], [1.991, 5.974, 9.457], [-1.991, 1.991, 9.457], [-1.962, 5.935, 11.377], [-1.956, 9.919, 11.375], [-5.942, 5.932, 11.374], [-5.939, 9.921, 11.38], [2.027, 5.94, 11.374], [-1.96, 1.959, 11.373], [-4.011, 5.976, 11.444], [-4.01, 9.967, 11.45], [-4.009, 13.951, 11.447], [-0.031, 2.001, 11.446], [-0.027, 5.982, 11.453], [-0.026, 9.966, 11.446], [-2.003, 4.004, 11.445], [-2.003, 7.988, 11.446], [-2.006, 11.972, 11.446], [-5.984, 7.993, 11.448], [1.981, 4.013, 11.444], [1.979, 7.99, 11.45], [-3.971, 3.956, 13.488], [-3.978, 7.937, 13.453], [-3.976, 11.93, 13.47], [-7.945, 7.963, 13.465], [0.015, 3.97, 13.458], [0.014, 7.937, 13.462], [-2.034, 5.975, 13.471], [-2.0, 9.979, 13.461], [-5.999, 5.984, 13.466], [-6.006, 10.001, 13.47], [1.986, 5.982, 13.489], [-2.02, 2.02, 13.48], [-1.92, 5.921, 15.334], [-1.963, 9.839, 15.314], [-5.915, 5.896, 15.323], [-5.871, 9.861, 15.336], [2.079, 5.942, 15.349], [-1.939, 1.898, 15.335], [-4.085, 6.056, 15.507], [-4.031, 9.99, 15.421], [-4.042, 13.999, 15.496], [-0.098, 2.116, 15.514], [-0.092, 5.978, 15.45], [-0.084, 9.935, 15.518], [-2.086, 4.056, 15.509], [-2.046, 8.013, 15.412], [-2.024, 12.015, 15.477], [-6.033, 8.061, 15.423], [1.926, 4.074, 15.542], [1.96, 8.026, 15.43], [-5.452, 22.411, 18.465], [-3.797, 19.77, 17.317], [-2.171, 17.085, 18.459], [-8.391, 22.469, 17.991], [-6.749, 19.79, 18.034], [-5.132, 17.136, 18.442], [-3.555, 14.479, 18.01], [-9.794, 19.804, 17.982], [-8.058, 17.058, 17.841], [-6.502, 14.382, 18.498], [-0.879, 19.718, 18.123], [-7.096, 25.1, 18.313], [-7.081, 23.254, 21.004], [-5.378, 20.572, 21.02], [-3.746, 17.958, 21.023], [-2.067, 15.246, 21.032], [-8.375, 20.582, 20.765], [-6.748, 17.961, 20.991], [-5.041, 15.274, 21.072], [-3.398, 12.627, 20.867], [-9.699, 17.953, 21.027], [-4.068, 23.276, 21.022], [-2.402, 20.558, 21.025], [-0.742, 17.95, 21.041], [-5.462, 22.352, 23.716], [-3.803, 19.697, 23.716], [-2.143, 17.042, 23.716], [-8.449, 22.352, 23.716], [-6.789, 19.697, 23.716], [-5.13, 17.042, 23.716], [-3.471, 14.387, 23.716], [-9.776, 19.697, 23.716], [-8.117, 17.042, 23.716], [-6.458, 14.387, 23.716], [-0.816, 19.697, 23.716], [-7.121, 25.007, 23.716], [-7.011, 23.237, 26.502], [-5.351, 20.582, 26.502], [-3.692, 17.927, 26.502], [-2.033, 15.272, 26.502], [-8.338, 20.582, 26.502], [-6.679, 17.927, 26.502], [-5.02, 15.272, 26.502], [-3.36, 12.617, 26.502], [-9.666, 17.927, 26.502], [-4.024, 23.237, 26.502], [-2.364, 20.582, 26.502], [-0.705, 17.927, 26.502]]}, "run_times": ["search of a film's placings with PET-MAD (138 atoms): 135 s on 16 vCPUs (Intel Xeon).", "r²SCAN+rVV10 relaxation of a slab, 5 runs (48 to 138 atoms): 92 to 685 s each on 16 vCPUs (AMD EPYC, Intel Xeon).", "r²SCAN+rVV10 levels of a slab (138 atoms): 128 s on 16 vCPUs (AMD EPYC)."]}